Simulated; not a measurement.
{"title": "H* → H(g), at a surface Si atom on H-covered 3C-SiC(001)-2×1", "sort": "desorption of a radical", "process": "epitaxy on 3C-SiC from the vapour, or its doping, pretreatment or contamination", "equation": "H* → H(g)", "surface": "H-covered 3C-SiC(001)-2×1: rows of dimers, eight to a cell, on the face that ends in Si. Each dangling bond bears H. The site is the two atoms of one dimer (Si and Si), which each bear H. The step takes place at the first of those two atoms. In the equation, * marks a group on the surface.", "series": [{"series": "desorption of a radical, as the crystal changes (reaction: H* → H(g); face: (001)-2×1; cover of the other sites: H; other atom's group: H)", "what_changes": "the crystal", "here": "3C-SiC, at a surface Si atom"}, {"series": "desorption of a radical, as the reaction changes (crystal: 3C-SiC; face: (001)-2×1; cover of the other sites: H; other atom's group: H; at a surface Si atom)", "what_changes": "the reaction", "here": "H* → H(g)"}], "method": {"slab": "The slab has 7 atomic layers, and was built at the bulk's r²SCAN+rVV10 lattice constants. Its lowest two layers are held, as is the underside's ending of H on dimers. The top's reconstruction and cover were chosen, and weren't tested against others. For this record DFT relaxed all but the 48 held atoms of the slab's 144 (Si₆₄C₄₈H₃₂), in a periodic cell of 12.31 by 12.31 Å at 90° (1.52 nm²) that is 22.5 Å high.", "dft": "Plane-wave PAW DFT in our DFT code, with a cutoff of 510 eV (around which the plane waves fade out), a 2×2 mesh of k-points shifted from Γ by 0.5 and 0.5 of a step, Gaussian smearing of 0.02 eV and a dipole correction. Each gas is one molecule in a box, at the same cutoff. Structures were converged on r²SCAN+rVV10's own forces, to 0.03 eV/Å unless a doubt says otherwise, by our optimiser, in which a learned potential only chooses the next point. Each energy is then a single point with a search for lower electronic states, magnetic ones included. The values in HSE06-D3(BJ), rev-vdW-DF2, RPBE and ωB97M-V are such single points on r²SCAN+rVV10's structures, and not those methods' own minima or saddles. RPBE has no dispersion term, so can put a state that dispersion binds, as it does a large adsorbed molecule, far too high.", "search": "Where a state's sites or forms were searched, that was done with the potential PET-MAD (PET-MAD-S 1.6, learned from r²SCAN without spin), with D3(BJ) added. DFT relaxed the lowest few, and its lowest is given, passing over any that were seen to have split or swapped atoms. A lower form may exist."}, "known_errors": ["Too few measurements were found to check this sort of step. Against the measured barrier to methyl's desorption from GaAs(001), whose face and coverage needn't be ours, r²SCAN+rVV10 was 0.37 eV too low (19% of its size). On the same structures the error was 0.26 eV (13%) in HSE06-D3(BJ), 0.36 eV (18%) in rev-vdW-DF2, 0.74 eV (38%) in RPBE.", "On our structures, mostly of non-metals, VASP's single points repeated 133 of r²SCAN+rVV10's barriers to 0.008 eV on average (1% of their mean size), and 159 reaction energies to 0.012 eV (1%). A finer k-mesh moved such values by under 0.01 eV on average (under 1%), and by 0.17 eV at most.", "Energies are electronic ones, extrapolated to no smearing, with no zero-point, thermal or entropy terms and no spin–orbit coupling. They hold for this slab and coverage, and the slab's size wasn't varied for this case."], "values": [{"quantity": "desorption energy", "definition": "The energy that it takes to break the Si–H bond and carry the radical to the gas, with the surface relaxed before and after. No path between the two was calculated.", "eV": {"r²SCAN+rVV10": 3.73, "HSE06-D3(BJ)": 3.78, "rev-vdW-DF2": 3.8, "RPBE": 3.54, "ωB97M-V": 3.97}, "agreement": "The slab's 4 methods with dispersion agree on the sign, and span 0.24 eV, or 6% of r²SCAN+rVV10's value. RPBE, without dispersion, has the same sign as r²SCAN+rVV10."}], "states": {"about": "All of these are r²SCAN+rVV10's, unless a key names another method. An atom's number is its place in the cell, and a bonded neighbour is any atom within about 1.3 times the sum of the covalent radii, which at a saddle can be a mere contact. Bader's charges are left out where their basins were doubtful, and on a slab with covalent bonds between like atoms, where their signs can mislead. Löwdin's are on another scale, and are too positive by the electrons that their orbitals miss, as their mean shows. Atoms' moments are Hirshfeld's. A slab's gap and edges are those of the whole thin slab at its k-points, surface states and underside included, so they aren't the material's own. Those points omit Γ, so they can overstate even the slab's gap, and serve only to compare states. The dipole is the whole cell's, and is positive where its positive end is on top.", "each": [{"state": "the surface before", "formula": "Si₆₄C₄₈H₃₂", "forms_relaxed_by_dft": 2, "bonded_neighbours_Å": {"Si11": "H143 1.49, C23 1.89, C27 1.89, Si12 2.38", "H143": "Si11 1.49"}, "loewdin_charges_e": {"Si11": 0.65, "H143": -0.08, "mean of all atoms": 0.04}, "gap_eV": {"r²SCAN+rVV10": 2.49, "HSE06-D3(BJ)": 3.03}, "band_edges_from_the_vacuum_eV": {"r²SCAN+rVV10": {"highest_filled": -5.5, "lowest_empty": -3.01}, "HSE06-D3(BJ)": {"highest_filled": -5.82, "lowest_empty": -2.79}}, "dipole_e_Å": 0.13, "positions_Å": "Si11 6.50 6.16 13.79; Si12 8.88 6.16 13.79; C23 6.18 4.61 12.76; C27 6.18 7.70 12.76; H143 5.79 6.16 15.09"}, {"state": "the surface after", "formula": "Si₆₄C₄₈H₃₁", "forms_relaxed_by_dft": 2, "bonded_neighbours_Å": {"Si11": "C23 1.89, C27 1.89, Si12 2.39"}, "loewdin_charges_e": {"Si11": 0.49, "mean of all atoms": 0.04}, "moments_muB": {"cell": 1.0, "Si11": 0.58}, "gap_eV": {"r²SCAN+rVV10": 1.61, "HSE06-D3(BJ)": 2.01}, "band_edges_from_the_vacuum_eV": {"r²SCAN+rVV10": {"highest_filled": -5.09, "lowest_empty": -3.47}, "HSE06-D3(BJ)": {"highest_filled": -5.32, "lowest_empty": -3.32}}, "dipole_e_Å": 0.11, "positions_Å": "Si11 6.50 6.15 13.79; Si12 8.89 6.16 13.79; C23 6.17 4.61 12.76; C27 6.17 7.71 12.75"}, {"state": "H in the gas", "formula": "H", "bonded_neighbours_Å": {"H1": "none"}, "loewdin_charges_e": {"H1": 0.0, "mean of all atoms": 0.0}, "moments_muB": {"molecule": 1.0, "H1": 1.0}}]}, "run_times": ["relaxations with the learned potential PET-MAD and D3(BJ), 2 runs (143 to 144 atoms): 43 to 103 s each on 8 vCPUs (AMD EPYC).", "r²SCAN+rVV10 relaxation in our DFT code, with the learned potential PET-MAD choosing the steps, 4 runs (143 to 144 atoms): 105 to 427 s each on 16 vCPUs (AMD EPYC, Intel Xeon).", "r²SCAN+rVV10 single point in our DFT code, with a search for lower electronic states, 4 runs (143 to 144 atoms): 120 to 311 s each on 16 vCPUs (AMD EPYC, AMD EPYC 9755, Intel Xeon).", "rev-vdW-DF2 single point in our DFT code, with a search for lower electronic states, 2 runs (143 to 144 atoms): 73 to 119 s each on 16 vCPUs (AMD EPYC, Intel Xeon).", "RPBE single point in our DFT code, with a search for lower electronic states, 2 runs (143 to 144 atoms): 56 to 135 s each on 16 vCPUs (AMD EPYC, AMD EPYC 9755).", "HSE06-D3(BJ) single point in our DFT code, with a search for lower electronic states (144 atoms): 18 s on one H100.", "ωB97M-V single point in our DFT code, with a search for lower electronic states (144 atoms): 60 s on one H100.", "HSE06-D3(BJ) single point in our DFT code, with a search for lower electronic states (143 atoms): 819 s on 16 vCPUs (AMD EPYC).", "ωB97M-V single point in our DFT code, with a search for lower electronic states (143 atoms): 2,572 s on 16 vCPUs (AMD EPYC).", "r²SCAN+rVV10 relaxation of a molecule in our DFT code, with the learned potential PET-MAD choosing the steps (1 atoms): 35 s on 8 vCPUs (AMD EPYC).", "r²SCAN+rVV10 single point of a molecule in our DFT code, with a search for lower electronic states (1 atoms): 34 s on 8 vCPUs (AMD EPYC).", "rev-vdW-DF2 single point of a molecule in our DFT code, with a search for lower electronic states (1 atoms): 10 s on 8 vCPUs (AMD EPYC).", "RPBE single point of a molecule in our DFT code, with a search for lower electronic states (1 atoms): 7 s on 8 vCPUs (AMD EPYC).", "HSE06-D3(BJ) single point of a molecule in our DFT code, with a search for lower electronic states (1 atoms): 8 s on 8 vCPUs (AMD EPYC).", "ωB97M-V single point of a molecule in our DFT code, with a search for lower electronic states (1 atoms): 18 s on 8 vCPUs (AMD EPYC)."]}